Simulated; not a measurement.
{"material": "CaSi on AlN(0001)", "family": "contacts to nitride semiconductors", "design": {"semiconductor": "AlN", "face": "(0001)", "contact": "CaSi"}, "name": "CaSi on AlN(0001)", "semiconductor": "AlN", "semiconductor_face": "(0001)", "contact": "CaSi", "contact_structure": "CrB type", "contact_space_group": "Cmcm", "spin": "none, so any magnetic order is left out", "terminating_element": null, "segregated_element": null, "method": "Periodic cells of alternating semiconductor and contact, each with two interfaces and its own orientation of the contact, which takes the strain. The learned potential PET-MAD chose each cell's endings and arrangement. Our DFT code then relaxed all but the semiconductor's middle in r²SCAN (PAW, 480 eV). A barrier joins r²SCAN's Fermi level to the bulk's HSE06 band edges through the electrostatic potential in that middle, with spin–orbit coupling in the valence edge. It is the named face's, and the interface energy is the mean of that face's and the opposite one's. The interface energy is against the bulk semiconductor and the strained contact, whose strain energy is the learned potential's, at the chemical potentials given, which are in the middle of any range that is left free, and against the pure element for any added atoms. That with no reservoir has each cell at the potentials that favour it least, of those that the two crystals allow. A relaxation has settled once its forces are under 0.12 eV/Å and the next step promises under 0.03 eV, or once they are under 0.35 eV/Å and two steps have gained under 0.03 eV.", "check_against_measurements": {"summary": "This method failed its comparison with measurements on such contacts. Against published electron barriers of 13 contacts on GaN and AlN, it was 1.16 eV off (root mean square), though studies of n-type and p-type layers differ by more than that among themselves. Within one study, the difference between two contacts was 1.00 eV off, which is worse than the 0.42 eV of predicting none. AlGaN₂, BN, most compounds and interface energies are unchecked. That comparison came before the search was made to favour stoichiometric faces, and a rerun of most of its cases was still worse than predicting none. The calculated gaps of GaN and AlN are 3.15 and 5.61 eV, against a measured 3.43 (Liu et al., MRS Proceedings) and 6.02 (Physical Review B 82, 075208, 2010). So these values are this method's, and aren't known to be a real contact's.", "properties": {}}, "notes": ["on this polar face the barrier is rough, as the potential's slope in the semiconductor's middle is followed in a straight line to the face", "every interface is clean and at 0 K; the search lets the outer 3 to 4 Å of each crystal mix, which for a reactive metal can take up most or all of the contact, as that may be only 11 Å thick", "the search is short and can miss the lowest arrangement, and the barriers have no image lowering or band bending", "the k-mesh is shifted to leave out the zone's centre, so states at a band's very edge aren't sampled; a negative barrier means that the Fermi level lies in the band, and its size is rough", "VASP supplied the band edges' small steps from the k-mesh to the true extrema, and the spin–orbit shift", "in choosing the cells, any more or less N than a stoichiometric face has was priced at whichever end of the semiconductor's range of chemical potentials favours it least", "the search could add or remove outer atoms, so the element that meets the contact needn't be the one that usually ends this face"], "electron_barrier_eV": 1.22, "hole_barrier_eV": 4.39, "hse06_band_gap_eV": 5.61, "interface_energy_J_per_m2": 1.65, "interface_energy_with_no_reservoir_J_per_m2": 1.82, "values_are": "means over the cells", "cells_without_a_result": 0, "barrier_standard_error_eV": 0.38, "barrier_standard_error_is": "from these cells' scatter", "chemical_potentials_against_the_elements_eV": {"Al": -1.63, "N": -1.63, "Ca": -0.61, "Si": -0.61}, "cells": [{"contact_face": "(010)", "contact_strains_percent": [3.5, 2.5], "area_angstrom2": 75.2, "formula": "Al81Ca22N81Si20", "electron_barrier_eV": 1.6, "hole_barrier_eV": 4.01, "interface_energy_J_per_m2": 1.46, "rough_electron_barrier_at_the_opposite_face_eV": 3.08, "k_mesh": [4, 4, 1], "largest_force_eV_per_angstrom": 0.089, "relaxation_settled": true, "thickest_mixed_layer_angstrom": 0.0, "contact_atoms": 42, "contact_atoms_over_3.6_angstrom_from_the_semiconductors": 28, "structure_from_the_learned_potential": {"lattice_angstrom": [[9.318, 0.0, 0.0], [-4.659, 8.069, 0.0], [-1.535, 3.67, 36.882]], "species": ["Si", "Si", "Si", "Si", "Ca", "Ca", "Ca", "Ca", "Ca", "Ca", "N", "N", "N", "N", "N", "N", "N", "N", "N", "Al", "Al", "Al", "Al", "Al", "Al", "Al", "Al", "Al", "N", "N", "N", "N", "N", "N", "N", "N", "N", "Al", "Al", "Al", "Al", "Al", "Al", "Al", "Al", "Al", "N", "N", "N", "N", "N", "N", "N", "N", "N", "Al", "Al", "Al", "Al", "Al", "Al", "Al", "Al", "Al", "N", "N", "N", "N", "N", "N", "N", "N", "N", "Al", "Al", "Al", "Al", "Al", "Al", "Al", "Al", "Al", "N", "N", "N", "N", "N", "N", "N", "N", "N", "Al", "Al", "Al", "Al", "Al", "Al", "Al", "Al", "Al", "N", "N", "N", "N", "N", "N", "N", "N", "N", "Al", "Al", "Al", "Al", "Al", "Al", "Al", "Al", "Al", "N", "N", "N", "N", "N", "N", "N", "N", "N", "Al", "Al", "Al", "Al", "Al", "Al", "Al", "Al", "Al", "N", "N", "N", "N", "N", "N", "N", "N", "N", "Al", "Al", "Al", "Al", "Al", "Al", "Al", "Al", "Al", "N", "N", "N", "N", "N", "N", "N", "N", "N", "Al", "Al", "Al", "Al", "Al", "Al", "Al", "Al", "Al", "Si", "Si", "Si", "Si", "Ca", "Ca", "Ca", "Ca", "Ca", "Ca", "Ca", "Ca", "Si", "Si", "Si", "Si", "Si", "Si", "Si", "Si", "Ca", "Ca", "Ca", "Ca", "Ca", "Ca", "Ca", "Ca", "Si", "Si", "Si", "Si"], "cartesian_positions_angstrom": [[4.644, 7.554, -14.116], [-0.013, 7.314, -13.993], [-0.014, 3.302, -13.926], [4.629, 3.438, -13.833], [1.6, 5.341, -12.354], [-1.595, 5.351, -12.339], [1.59, 1.212, -12.132], [7.726, 1.205, -12.119], [4.66, 5.853, -11.987], [4.658, 1.162, -11.89], [-0.002, 0.023, -10.417], [-0.001, 5.35, -10.405], [3.104, 0.07, -10.387], [6.211, 0.071, -10.385], [-3.095, 5.374, -10.344], [3.092, 5.374, -10.346], [1.556, 2.65, -10.237], [7.759, 2.65, -10.234], [4.657, 2.642, -10.119], [-0.0, 7.156, -9.763], [-3.08, 7.194, -9.72], [3.078, 7.193, -9.72], [-1.542, 4.429, -9.659], [1.54, 4.43, -9.662], [-0.001, 1.81, -9.621], [4.658, 4.416, -9.63], [3.088, 1.821, -9.556], [6.226, 1.821, -9.554], [0.0, 7.17, -7.837], [-3.104, 7.178, -7.817], [3.103, 7.177, -7.817], [-1.549, 4.484, -7.77], [1.549, 4.484, -7.772], [0.0, 1.784, -7.739], [4.659, 4.493, -7.75], [6.222, 1.785, -7.692], [3.095, 1.784, -7.694], [-0.0, 5.389, -7.183], [4.658, 8.06, -7.182], [-3.103, 5.39, -7.181], [3.102, 5.389, -7.181], [-1.549, 8.054, -7.174], [1.549, 8.054, -7.174], [1.544, 2.691, -7.146], [-1.545, 2.691, -7.145], [4.658, 2.691, -7.15], [-0.0, -0.008, -5.284], [-1.549, 2.693, -5.26], [-3.104, 5.383, -5.284], [3.108, -0.012, -5.279], [1.549, 2.693, -5.26], [0.0, 5.383, -5.286], [6.21, -0.012, -5.279], [4.659, 2.693, -5.26], [3.103, 5.383, -5.284], [3.105, 7.17, -4.677], [6.212, 1.79, -4.682], [4.658, 4.486, -4.681], [-3.106, 7.17, -4.677], [-0.0, 1.789, -4.676], [-1.552, 4.487, -4.678], [-0.0, 7.169, -4.674], [3.106, 1.79, -4.682], [1.552, 4.486, -4.678], [3.106, 7.173, -2.781], [6.212, 1.793, -2.781], [4.659, 4.483, -2.781], [-3.106, 7.173, -2.781], [0.0, 1.793, -2.781], [-1.553, 4.483, -2.781], [0.0, 7.173, -2.781], [3.106, 1.793, -2.781], [1.553, 4.483, -2.781], [0.0, 0.0, -2.193], [-1.553, 2.69, -2.193], [-3.106, 5.38, -2.193], [3.106, 0.0, -2.193], [1.553, 2.69, -2.193], [0.0, 5.38, -2.193], [6.212, 0.0, -2.193], [4.659, 2.69, -2.193], [3.106, 5.38, -2.193], [0.0, 0.0, -0.294], [-1.553, 2.69, -0.294], [-3.106, 5.38, -0.294], [3.106, 0.0, -0.294], [1.553, 2.69, -0.294], [0.0, 5.38, -0.294], [6.212, 0.0, -0.294], [4.659, 2.69, -0.294], [3.106, 5.38, -0.294], [3.106, 7.173, 0.294], [6.212, 1.793, 0.294], [4.659, 4.483, 0.294], [-3.106, 7.173, 0.294], [0.0, 1.793, 0.294], [-1.553, 4.483, 0.294], [0.0, 7.173, 0.294], [3.106, 1.793, 0.294], [1.553, 4.483, 0.294], [3.106, 7.173, 2.193], [6.212, 1.793, 2.193], [4.659, 4.483, 2.193], [-3.106, 7.173, 2.193], [0.0, 1.793, 2.193], [-1.553, 4.483, 2.193], [0.0, 7.173, 2.193], [3.106, 1.793, 2.193], [1.553, 4.483, 2.193], [0.0, 0.0, 2.781], [-1.553, 2.69, 2.781], [-3.106, 5.38, 2.781], [3.106, 0.0, 2.781], [1.553, 2.69, 2.781], [0.0, 5.38, 2.781], [6.212, 0.0, 2.781], [4.659, 2.69, 2.781], [3.106, 5.38, 2.781], [0.001, -0.003, 4.683], [-1.553, 2.696, 4.712], [-3.109, 5.38, 4.685], [3.106, -0.008, 4.71], [1.554, 2.693, 4.686], [0.003, 5.381, 4.685], [6.211, -0.003, 4.683], [4.657, 2.693, 4.686], [3.106, 5.385, 4.706], [3.106, 7.187, 5.269], [6.2, 1.783, 5.248], [4.664, 4.484, 5.264], [-3.119, 7.163, 5.27], [0.011, 1.783, 5.248], [-1.553, 4.508, 5.261], [0.013, 7.164, 5.27], [3.106, 1.797, 5.248], [1.547, 4.484, 5.264], [3.106, 1.798, 7.16], [0.02, 1.778, 7.157], [6.194, 1.779, 7.158], [-1.552, 4.53, 7.183], [3.106, 7.21, 7.187], [1.544, 4.48, 7.186], [4.669, 4.48, 7.186], [-3.129, 7.153, 7.196], [0.026, 7.152, 7.195], [-1.552, 2.702, 7.604], [-1.552, 8.055, 7.667], [3.106, 5.404, 7.705], [1.555, 2.686, 7.724], [4.658, 2.686, 7.724], [0.003, 0.004, 7.789], [6.21, 0.004, 7.79], [6.199, 5.374, 7.802], [0.014, 5.374, 7.803], [-1.554, 2.729, 9.446], [-1.552, 8.049, 9.533], [3.105, 5.446, 9.56], [1.558, 2.657, 9.677], [4.653, 2.659, 9.677], [0.021, 0.035, 9.777], [6.191, 0.035, 9.778], [6.17, 5.346, 9.822], [0.04, 5.347, 9.822], [-0.081, 1.879, 10.166], [6.291, 1.878, 10.166], [3.105, 1.724, 10.146], [1.695, 4.449, 10.275], [4.516, 4.452, 10.276], [-1.554, 4.406, 10.297], [-3.037, 7.188, 10.302], [-0.069, 7.188, 10.307], [3.106, 7.165, 10.369], [-1.558, 2.828, 12.363], [-1.557, 7.506, 12.49], [3.101, 4.182, 12.478], [3.105, 6.641, 12.801], [0.408, 5.135, 13.108], [5.793, 5.138, 13.111], [0.537, 0.782, 13.176], [5.673, 0.776, 13.176], [3.106, 3.088, 15.454], [-1.554, 2.984, 15.623], [-1.553, 7.122, 15.622], [3.105, 6.968, 15.682], [0.76, 5.027, 16.326], [5.448, 5.028, 16.326], [5.435, 1.01, 16.321], [0.774, 1.01, 16.321], [0.774, 3.015, 17.799], [5.432, 3.015, 17.798], [0.766, 7.057, 17.801], [-3.876, 7.058, 17.802], [-1.557, 5.047, 18.461], [3.101, 5.014, 18.528], [3.102, 1.011, 18.49], [7.76, 0.996, 18.518], [0.797, 3.012, 20.977], [5.411, 3.018, 20.976], [0.791, 7.041, 21.014], [-3.908, 7.042, 21.024], [-1.561, 5.104, 21.438], [3.092, 5.042, 21.64], [3.103, 0.922, 21.543], [7.755, 1.005, 21.574]]}, "structure_relaxed_in_r2scan": {"lattice_angstrom": [[9.318, 0.0, 0.0], [-4.659, 8.069, 0.0], [-1.541, 3.695, 36.845]], "species": ["Si", "Si", "Si", "Si", "Ca", "Ca", "Ca", "Ca", "Ca", "Ca", "N", "N", "N", "N", "N", "N", "N", "N", "N", "Al", "Al", "Al", "Al", "Al", "Al", "Al", "Al", "Al", "N", "N", "N", "N", "N", "N", "N", "N", "N", "Al", "Al", "Al", "Al", "Al", "Al", "Al", "Al", "Al", "N", "N", "N", "N", "N", "N", "N", "N", "N", "Al", "Al", "Al", "Al", "Al", "Al", "Al", "Al", "Al", "N", "N", "N", "N", "N", "N", "N", "N", "N", "Al", "Al", "Al", "Al", "Al", "Al", "Al", "Al", "Al", "N", "N", "N", "N", "N", "N", "N", "N", "N", "Al", "Al", "Al", "Al", "Al", "Al", "Al", "Al", "Al", "N", "N", "N", "N", "N", "N", "N", "N", "N", "Al", "Al", "Al", "Al", "Al", "Al", "Al", "Al", "Al", "N", "N", "N", "N", "N", "N", "N", "N", "N", "Al", "Al", "Al", "Al", "Al", "Al", "Al", "Al", "Al", "N", "N", "N", "N", "N", "N", "N", "N", "N", "Al", "Al", "Al", "Al", "Al", "Al", "Al", "Al", "Al", "N", "N", "N", "N", "N", "N", "N", "N", "N", "Al", "Al", "Al", "Al", "Al", "Al", "Al", "Al", "Al", "Si", "Si", "Si", "Si", "Ca", "Ca", "Ca", "Ca", "Ca", "Ca", "Ca", "Ca", "Si", "Si", "Si", "Si", "Si", "Si", "Si", "Si", "Ca", "Ca", "Ca", "Ca", "Ca", "Ca", "Ca", "Ca", "Si", "Si", "Si", "Si"], "cartesian_positions_angstrom": [[4.642, 7.538, -14.101], [-0.018, 7.325, -13.976], [-0.012, 3.308, -13.934], [4.639, 3.442, -13.83], [1.607, 5.322, -12.371], [-1.606, 5.323, -12.36], [1.592, 1.211, -12.149], [7.723, 1.207, -12.138], [4.66, 5.832, -11.987], [4.657, 1.175, -11.895], [-0.0, 0.028, -10.39], [-0.0, 5.355, -10.38], [3.105, 0.074, -10.357], [6.213, 0.075, -10.358], [-3.094, 5.377, -10.317], [3.094, 5.377, -10.319], [1.558, 2.654, -10.214], [7.76, 2.654, -10.211], [4.659, 2.64, -10.085], [-0.0, 7.161, -9.765], [-3.082, 7.198, -9.72], [3.082, 7.197, -9.72], [-1.54, 4.434, -9.658], [1.54, 4.434, -9.66], [0.0, 1.812, -9.623], [4.659, 4.416, -9.626], [3.087, 1.823, -9.552], [6.23, 1.823, -9.551], [-0.0, 7.173, -7.818], [-3.104, 7.18, -7.798], [3.104, 7.18, -7.798], [-1.55, 4.486, -7.754], [1.55, 4.485, -7.755], [0.0, 1.785, -7.723], [4.659, 4.496, -7.734], [6.223, 1.784, -7.674], [3.094, 1.784, -7.675], [0.0, 5.391, -7.188], [4.659, 8.062, -7.182], [-3.102, 5.392, -7.185], [3.102, 5.391, -7.185], [-1.55, 8.055, -7.176], [1.549, 8.055, -7.176], [1.544, 2.692, -7.151], [-1.544, 2.691, -7.151], [4.658, 2.692, -7.161], [-0.0, -0.007, -5.272], [-1.549, 2.695, -5.251], [-3.104, 5.384, -5.274], [3.108, -0.011, -5.268], [1.548, 2.695, -5.251], [-0.0, 5.385, -5.277], [6.21, -0.011, -5.268], [4.659, 2.695, -5.254], [3.103, 5.384, -5.274], [3.105, 7.171, -4.684], [6.212, 1.792, -4.692], [4.659, 4.487, -4.69], [-3.106, 7.171, -4.684], [-0.0, 1.791, -4.684], [-1.552, 4.488, -4.686], [-0.0, 7.17, -4.681], [3.106, 1.792, -4.692], [1.552, 4.488, -4.686], [3.106, 7.173, -2.781], [6.212, 1.793, -2.781], [4.659, 4.483, -2.781], [-3.106, 7.173, -2.781], [0.0, 1.793, -2.781], [-1.553, 4.483, -2.781], [0.0, 7.173, -2.781], [3.106, 1.793, -2.781], [1.553, 4.483, -2.781], [0.0, 0.0, -2.193], [-1.553, 2.69, -2.193], [-3.106, 5.38, -2.193], [3.106, 0.0, -2.193], [1.553, 2.69, -2.193], [0.0, 5.38, -2.193], [6.212, 0.0, -2.193], [4.659, 2.69, -2.193], [3.106, 5.38, -2.193], [0.0, 0.0, -0.294], [-1.553, 2.69, -0.294], [-3.106, 5.38, -0.294], [3.106, 0.0, -0.294], [1.553, 2.69, -0.294], [0.0, 5.38, -0.294], [6.212, 0.0, -0.294], [4.659, 2.69, -0.294], [3.106, 5.38, -0.294], [3.106, 7.173, 0.294], [6.212, 1.793, 0.294], [4.659, 4.483, 0.294], [-3.106, 7.173, 0.294], [0.0, 1.793, 0.294], [-1.553, 4.483, 0.294], [0.0, 7.173, 0.294], [3.106, 1.793, 0.294], [1.553, 4.483, 0.294], [3.106, 7.173, 2.193], [6.212, 1.793, 2.193], [4.659, 4.483, 2.193], [-3.106, 7.173, 2.193], [0.0, 1.793, 2.193], [-1.553, 4.483, 2.193], [0.0, 7.173, 2.193], [3.106, 1.793, 2.193], [1.553, 4.483, 2.193], [0.0, 0.0, 2.781], [-1.553, 2.69, 2.781], [-3.106, 5.38, 2.781], [3.106, 0.0, 2.781], [1.553, 2.69, 2.781], [0.0, 5.38, 2.781], [6.212, 0.0, 2.781], [4.659, 2.69, 2.781], [3.106, 5.38, 2.781], [0.0, -0.005, 4.678], [-1.553, 2.694, 4.705], [-3.11, 5.377, 4.68], [3.106, -0.011, 4.704], [1.554, 2.69, 4.679], [0.003, 5.377, 4.68], [6.211, -0.005, 4.678], [4.657, 2.69, 4.679], [3.106, 5.381, 4.702], [3.106, 7.184, 5.274], [6.2, 1.782, 5.253], [4.665, 4.479, 5.272], [-3.12, 7.16, 5.274], [0.011, 1.782, 5.253], [-1.553, 4.506, 5.268], [0.013, 7.16, 5.274], [3.106, 1.796, 5.254], [1.547, 4.48, 5.272], [3.106, 1.794, 7.153], [0.017, 1.776, 7.15], [6.194, 1.776, 7.15], [-1.553, 4.524, 7.177], [3.106, 7.199, 7.181], [1.544, 4.47, 7.182], [4.667, 4.47, 7.182], [-3.132, 7.147, 7.186], [0.025, 7.148, 7.186], [-1.554, 2.698, 7.623], [-1.554, 8.051, 7.678], [3.105, 5.394, 7.72], [1.555, 2.675, 7.751], [4.656, 2.675, 7.751], [0.001, 0.001, 7.8], [6.21, 0.001, 7.8], [6.197, 5.367, 7.821], [0.014, 5.368, 7.821], [-1.553, 2.72, 9.453], [-1.554, 8.047, 9.525], [3.105, 5.423, 9.568], [1.558, 2.648, 9.685], [4.652, 2.647, 9.685], [0.017, 0.03, 9.759], [6.194, 0.03, 9.759], [6.17, 5.348, 9.808], [0.04, 5.348, 9.809], [-0.083, 1.87, 10.194], [6.294, 1.87, 10.195], [3.105, 1.707, 10.205], [1.686, 4.441, 10.299], [4.525, 4.441, 10.298], [-1.554, 4.405, 10.309], [-3.039, 7.19, 10.313], [-0.068, 7.19, 10.312], [3.105, 7.156, 10.355], [-1.552, 2.819, 12.364], [-1.554, 7.541, 12.464], [3.104, 4.172, 12.496], [3.105, 6.662, 12.784], [0.415, 5.155, 13.184], [5.794, 5.154, 13.186], [0.55, 0.816, 13.259], [5.661, 0.818, 13.26], [3.105, 3.094, 15.497], [-1.554, 3.004, 15.645], [-1.553, 7.156, 15.662], [3.104, 6.982, 15.691], [0.764, 5.048, 16.315], [5.446, 5.048, 16.316], [5.436, 1.039, 16.33], [0.774, 1.038, 16.327], [0.771, 3.042, 17.772], [5.436, 3.044, 17.774], [0.761, 7.078, 17.768], [-3.87, 7.081, 17.768], [-1.555, 5.068, 18.45], [3.103, 5.04, 18.515], [3.104, 1.037, 18.484], [7.762, 1.016, 18.505], [0.797, 3.045, 20.937], [5.407, 3.049, 20.938], [0.797, 7.063, 20.975], [-3.91, 7.067, 20.979], [-1.557, 5.117, 21.405], [3.102, 5.076, 21.585], [3.106, 0.961, 21.508], [7.759, 1.025, 21.529]]}}, {"contact_face": "(111)", "contact_strains_percent": [4.3, -3.6], "area_angstrom2": 66.8, "formula": "Al72Ca21N72Si18", "electron_barrier_eV": 0.83, "hole_barrier_eV": 4.78, "interface_energy_J_per_m2": 1.84, "rough_electron_barrier_at_the_opposite_face_eV": 3.48, "k_mesh": [4, 4, 1], "largest_force_eV_per_angstrom": 0.114, "relaxation_settled": true, "thickest_mixed_layer_angstrom": 0.0, "contact_atoms": 39, "contact_atoms_over_3.6_angstrom_from_the_semiconductors": 24, "structure_from_the_learned_potential": {"lattice_angstrom": [[-6.212, 0.0, 0.0], [3.106, -10.759, 0.0], [0.768, 5.02, 37.157]], "species": ["Ca", "Ca", "Si", "Si", "Si", "Si", "Ca", "Ca", "Ca", "Ca", "Ca", "N", "N", "N", "N", "N", "N", "N", "N", "Al", "Al", "Al", "Al", "Al", "Al", "Al", "Al", "N", "N", "N", "N", "N", "N", "N", "N", "Al", "Al", "Al", "Al", "Al", "Al", "Al", "Al", "N", "N", "N", "N", "N", "N", "N", "N", "Al", "Al", "Al", "Al", "Al", "Al", "Al", "Al", "N", "N", "N", "N", "N", "N", "N", "N", "Al", "Al", "Al", "Al", "Al", "Al", "Al", "Al", "N", "N", "N", "N", "N", "N", "N", "N", "Al", "Al", "Al", "Al", "Al", "Al", "Al", "Al", "N", "N", "N", "N", "N", "N", "N", "N", "Al", "Al", "Al", "Al", "Al", "Al", "Al", "Al", "N", "N", "N", "N", "N", "N", "N", "N", "Al", "Al", "Al", "Al", "Al", "Al", "Al", "Al", "N", "N", "N", "N", "N", "N", "N", "N", "Al", "Al", "Al", "Al", "Al", "Al", "Al", "Al", "N", "Al", "N", "N", "N", "N", "N", "N", "N", "Al", "Al", "Al", "Al", "Al", "Al", "Al", "Si", "Si", "Ca", "Ca", "Si", "Ca", "Si", "Ca", "Si", "Si", "Ca", "Ca", "Ca", "Ca", "Si", "Si", "Si", "Si", "Ca", "Ca", "Ca", "Ca", "Si", "Si", "Si", "Si", "Ca", "Ca"], "cartesian_positions_angstrom": [[-3.371, -7.898, -15.47], [-5.115, -2.581, -15.428], [-2.108, -3.239, -15.169], [-0.518, -8.632, -15.057], [1.178, -9.346, -13.557], [-0.783, -4.228, -13.503], [-1.182, -1.51, -12.199], [-4.119, -3.95, -12.197], [-1.342, -10.164, -12.103], [-0.059, -6.925, -12.095], [-3.186, -7.241, -11.944], [-1.553, -8.079, -10.49], [0.011, -0.054, -10.367], [-3.137, -5.388, -10.349], [1.578, -7.999, -10.286], [-4.636, -2.748, -10.295], [0.015, -5.422, -10.264], [-3.133, -0.012, -10.265], [-1.565, -2.638, -10.204], [-0.02, -3.6, -9.729], [-3.126, -9.034, -9.703], [0.046, -8.971, -9.707], [-1.564, -6.223, -9.666], [-4.663, -0.978, -9.665], [-3.063, -3.572, -9.622], [-1.58, -0.864, -9.585], [1.548, -6.232, -9.579], [-3.096, -8.976, -7.808], [-0.005, -8.953, -7.802], [-1.567, -6.284, -7.785], [-0.001, -3.594, -7.78], [-4.665, -0.912, -7.763], [-3.101, -3.6, -7.738], [-1.552, -0.873, -7.717], [1.561, -6.271, -7.716], [-1.553, -8.072, -7.183], [1.557, -8.077, -7.183], [-0.007, -5.372, -7.174], [-1.541, -2.69, -7.177], [-4.668, -2.706, -7.173], [-0.017, -10.75, -7.176], [-6.2, -0.001, -7.159], [-3.102, -5.38, -7.14], [-1.554, -8.071, -5.286], [-3.102, -5.383, -5.258], [-4.66, -2.693, -5.273], [1.555, -8.079, -5.284], [-0.006, -5.382, -5.275], [-1.551, -2.689, -5.275], [-3.112, 0.004, -5.278], [0.004, 0.004, -5.27], [-3.105, -8.967, -4.678], [1.55, -6.28, -4.685], [-0.002, -3.587, -4.68], [-0.001, -8.968, -4.682], [-1.551, -6.279, -4.675], [-3.104, -3.584, -4.68], [-4.659, -0.9, -4.68], [-1.555, -0.895, -4.687], [-3.106, -8.966, -2.781], [1.553, -6.276, -2.781], [0.0, -3.586, -2.781], [0.0, -8.966, -2.781], [-1.553, -6.276, -2.781], [-3.106, -3.586, -2.781], [-4.659, -0.897, -2.781], [-1.553, -0.897, -2.781], [-1.553, -8.069, -2.193], [-3.106, -5.38, -2.193], [-4.659, -2.69, -2.193], [1.553, -8.069, -2.193], [0.0, -5.38, -2.193], [-1.553, -2.69, -2.193], [-3.106, 0.0, -2.193], [0.0, 0.0, -2.193], [-1.553, -8.069, -0.294], [-3.106, -5.38, -0.294], [-4.659, -2.69, -0.294], [1.553, -8.069, -0.294], [0.0, -5.38, -0.294], [-1.553, -2.69, -0.294], [-3.106, 0.0, -0.294], [0.0, 0.0, -0.294], [-3.106, -8.966, 0.294], [1.553, -6.276, 0.294], [0.0, -3.586, 0.294], [0.0, -8.966, 0.294], [-1.553, -6.276, 0.294], [-3.106, -3.586, 0.294], [-4.659, -0.897, 0.294], [-1.553, -0.897, 0.294], [-3.106, -8.966, 2.193], [1.553, -6.276, 2.193], [0.0, -3.586, 2.193], [0.0, -8.966, 2.193], [-1.553, -6.276, 2.193], [-3.106, -3.586, 2.193], [-4.659, -0.897, 2.193], [-1.553, -0.897, 2.193], [-1.553, -8.069, 2.781], [-3.106, -5.38, 2.781], [-4.659, -2.69, 2.781], [1.553, -8.069, 2.781], [0.0, -5.38, 2.781], [-1.553, -2.69, 2.781], [-3.106, 0.0, 2.781], [0.0, 0.0, 2.781], [-1.546, -8.071, 4.726], [-3.102, -5.375, 4.685], [-4.663, -2.695, 4.709], [1.548, -8.068, 4.736], [0.001, -5.381, 4.687], [-1.553, -2.687, 4.684], [-3.102, 0.003, 4.733], [-0.008, -0.001, 4.682], [-3.102, -8.983, 5.239], [1.559, -6.249, 5.245], [-0.017, -3.594, 5.252], [-0.002, -8.969, 5.271], [-1.552, -6.256, 5.246], [-3.093, -3.584, 5.25], [-4.677, -0.897, 5.236], [-1.539, -0.912, 5.259], [-4.701, -0.892, 7.145], [-1.556, -6.242, 7.162], [-3.094, -8.989, 7.16], [1.578, -6.235, 7.166], [-0.036, -3.608, 7.171], [-3.083, -3.568, 7.168], [-1.526, -0.921, 7.2], [-0.002, -8.979, 7.335], [-4.68, -2.706, 7.627], [1.628, -8.014, 7.643], [-3.118, -0.122, 7.671], [-1.619, -8.0, 7.677], [0.008, -5.386, 7.757], [-3.088, -5.334, 7.767], [-0.006, -0.001, 7.793], [-1.548, -2.701, 7.8], [-4.696, -2.695, 9.464], [0.006, -8.986, 9.429], [1.579, -8.086, 9.567], [-1.522, -8.01, 9.632], [-3.141, -0.041, 9.628], [0.042, -5.424, 9.69], [-3.063, -5.338, 9.708], [3.091, -10.726, 9.791], [-1.556, -2.675, 9.839], [0.088, -3.61, 10.206], [-4.678, -0.985, 10.234], [-3.227, -3.523, 10.267], [1.638, -6.337, 10.258], [-3.071, -8.878, 10.265], [-1.53, -6.236, 10.378], [-1.613, -0.838, 10.377], [-4.351, -2.249, 12.384], [-3.292, -7.605, 12.459], [0.052, -8.35, 12.582], [-1.404, -3.03, 12.771], [-1.618, -5.957, 13.155], [-2.947, -10.591, 13.179], [-2.781, -0.502, 13.207], [-4.699, -5.1, 13.246], [-0.278, -6.875, 15.152], [-1.671, -1.466, 15.21], [-3.392, -7.57, 15.42], [-4.825, -2.188, 15.431], [-1.929, -4.457, 16.054], [-0.303, -9.809, 16.007], [2.813, -10.48, 16.22], [1.133, -5.101, 16.23], [-5.256, -0.753, 18.054], [-3.751, -6.125, 18.051], [-0.667, -6.801, 18.238], [-2.186, -1.41, 18.241], [0.754, -3.682, 18.947], [2.316, -9.053, 18.918], [-0.827, -9.722, 19.048], [-2.374, -4.368, 19.089], [0.486, -10.707, 20.855], [-1.018, -5.384, 20.887], [-4.178, -6.04, 21.183], [-5.701, -0.699, 21.176]]}, "structure_relaxed_in_r2scan": {"lattice_angstrom": [[-6.212, 0.0, 0.0], [3.106, -10.759, 0.0], [0.731, 5.051, 37.084]], "species": ["Ca", "Ca", "Si", "Si", "Si", "Si", "Ca", "Ca", "Ca", "Ca", "Ca", "N", "N", "N", "N", "N", "N", "N", "N", "Al", "Al", "Al", "Al", "Al", "Al", "Al", "Al", "N", "N", "N", "N", "N", "N", "N", "N", "Al", "Al", "Al", "Al", "Al", "Al", "Al", "Al", "N", "N", "N", "N", "N", "N", "N", "N", "Al", "Al", "Al", "Al", "Al", "Al", "Al", "Al", "N", "N", "N", "N", "N", "N", "N", "N", "Al", "Al", "Al", "Al", "Al", "Al", "Al", "Al", "N", "N", "N", "N", "N", "N", "N", "N", "Al", "Al", "Al", "Al", "Al", "Al", "Al", "Al", "N", "N", "N", "N", "N", "N", "N", "N", "Al", "Al", "Al", "Al", "Al", "Al", "Al", "Al", "N", "N", "N", "N", "N", "N", "N", "N", "Al", "Al", "Al", "Al", "Al", "Al", "Al", "Al", "N", "N", "N", "N", "N", "N", "N", "N", "Al", "Al", "Al", "Al", "Al", "Al", "Al", "Al", "N", "Al", "N", "N", "N", "N", "N", "N", "N", "Al", "Al", "Al", "Al", "Al", "Al", "Al", "Si", "Si", "Ca", "Ca", "Si", "Ca", "Si", "Ca", "Si", "Si", "Ca", "Ca", "Ca", "Ca", "Si", "Si", "Si", "Si", "Ca", "Ca", "Ca", "Ca", "Si", "Si", "Si", "Si", "Ca", "Ca"], "cartesian_positions_angstrom": [[-3.382, -7.901, -15.412], [-5.112, -2.552, -15.348], [-2.078, -3.213, -15.074], [-0.502, -8.624, -15.006], [1.195, -9.328, -13.476], [-0.746, -4.2, -13.405], [-1.22, -1.475, -12.215], [-4.082, -3.921, -12.218], [-1.347, -10.183, -12.168], [-0.074, -6.922, -12.116], [-3.196, -7.236, -11.939], [-1.557, -8.07, -10.451], [0.008, -0.046, -10.33], [-3.133, -5.379, -10.312], [1.575, -7.996, -10.246], [-4.63, -2.742, -10.269], [0.015, -5.413, -10.227], [-3.132, -0.013, -10.25], [-1.566, -2.633, -10.188], [-0.018, -3.591, -9.737], [-3.124, -9.029, -9.696], [0.038, -8.972, -9.719], [-1.562, -6.223, -9.658], [-4.663, -0.971, -9.668], [-3.062, -3.569, -9.615], [-1.579, -0.859, -9.582], [1.547, -6.228, -9.575], [-3.095, -8.974, -7.785], [-0.007, -8.953, -7.789], [-1.566, -6.286, -7.761], [-0.002, -3.592, -7.762], [-4.666, -0.912, -7.745], [-3.1, -3.599, -7.717], [-1.554, -0.872, -7.701], [1.561, -6.27, -7.695], [-1.552, -8.073, -7.183], [1.555, -8.076, -7.192], [-0.007, -5.369, -7.18], [-1.541, -2.688, -7.184], [-4.668, -2.704, -7.178], [-0.018, -10.749, -7.185], [-6.2, -0.001, -7.165], [-3.102, -5.379, -7.142], [-1.554, -8.069, -5.272], [-3.101, -5.382, -5.245], [-4.66, -2.692, -5.26], [1.554, -8.077, -5.274], [-0.006, -5.381, -5.264], [-1.551, -2.687, -5.262], [-3.112, 0.007, -5.267], [0.004, 0.007, -5.258], [-3.106, -8.965, -4.688], [1.55, -6.279, -4.697], [-0.002, -3.586, -4.692], [-0.0, -8.967, -4.691], [-1.551, -6.278, -4.684], [-3.104, -3.582, -4.691], [-4.659, -0.899, -4.692], [-1.555, -0.893, -4.699], [-3.106, -8.966, -2.781], [1.553, -6.276, -2.781], [0.0, -3.586, -2.781], [0.0, -8.966, -2.781], [-1.553, -6.276, -2.781], [-3.106, -3.586, -2.781], [-4.659, -0.897, -2.781], [-1.553, -0.897, -2.781], [-1.553, -8.069, -2.193], [-3.106, -5.38, -2.193], [-4.659, -2.69, -2.193], [1.553, -8.069, -2.193], [0.0, -5.38, -2.193], [-1.553, -2.69, -2.193], [-3.106, 0.0, -2.193], [0.0, 0.0, -2.193], [-1.553, -8.069, -0.294], [-3.106, -5.38, -0.294], [-4.659, -2.69, -0.294], [1.553, -8.069, -0.294], [0.0, -5.38, -0.294], [-1.553, -2.69, -0.294], [-3.106, 0.0, -0.294], [0.0, 0.0, -0.294], [-3.106, -8.966, 0.294], [1.553, -6.276, 0.294], [0.0, -3.586, 0.294], [0.0, -8.966, 0.294], [-1.553, -6.276, 0.294], [-3.106, -3.586, 0.294], [-4.659, -0.897, 0.294], [-1.553, -0.897, 0.294], [-3.106, -8.966, 2.193], [1.553, -6.276, 2.193], [0.0, -3.586, 2.193], [0.0, -8.966, 2.193], [-1.553, -6.276, 2.193], [-3.106, -3.586, 2.193], [-4.659, -0.897, 2.193], [-1.553, -0.897, 2.193], [-1.553, -8.069, 2.781], [-3.106, -5.38, 2.781], [-4.659, -2.69, 2.781], [1.553, -8.069, 2.781], [0.0, -5.38, 2.781], [-1.553, -2.69, 2.781], [-3.106, 0.0, 2.781], [0.0, 0.0, 2.781], [-1.543, -8.075, 4.709], [-3.102, -5.375, 4.674], [-4.66, -2.696, 4.698], [1.548, -8.072, 4.718], [0.002, -5.382, 4.678], [-1.553, -2.687, 4.674], [-3.1, 0.0, 4.717], [-0.006, -0.003, 4.677], [-3.101, -8.982, 5.252], [1.56, -6.256, 5.254], [-0.017, -3.594, 5.261], [0.0, -8.974, 5.289], [-1.553, -6.262, 5.252], [-3.09, -3.586, 5.266], [-4.673, -0.899, 5.25], [-1.538, -0.915, 5.276], [-4.692, -0.898, 7.142], [-1.559, -6.255, 7.146], [-3.094, -8.985, 7.156], [1.576, -6.247, 7.153], [-0.034, -3.609, 7.154], [-3.08, -3.577, 7.165], [-1.524, -0.927, 7.195], [-0.0, -8.986, 7.301], [-4.679, -2.714, 7.664], [1.619, -8.022, 7.682], [-3.112, -0.124, 7.714], [-1.608, -8.008, 7.711], [0.004, -5.388, 7.774], [-3.088, -5.346, 7.795], [-0.002, -0.003, 7.822], [-1.54, -2.71, 7.856], [-4.696, -2.704, 9.481], [0.008, -8.994, 9.526], [1.574, -8.075, 9.579], [-1.524, -8.022, 9.63], [-3.131, -0.052, 9.637], [0.029, -5.439, 9.654], [-3.072, -5.352, 9.71], [3.11, -10.711, 9.777], [-1.55, -2.684, 9.839], [0.126, -3.658, 10.335], [-4.677, -1.001, 10.271], [-3.223, -3.532, 10.295], [1.609, -6.315, 10.315], [-3.075, -8.866, 10.302], [-1.52, -6.238, 10.41], [-1.591, -0.846, 10.423], [-4.39, -2.273, 12.416], [-3.253, -7.626, 12.496], [0.088, -8.335, 12.703], [-1.395, -3.0, 12.81], [-1.616, -5.949, 13.15], [-2.941, -10.568, 13.231], [-2.771, -0.452, 13.234], [-4.737, -5.072, 13.244], [-0.296, -6.824, 15.188], [-1.699, -1.398, 15.222], [-3.389, -7.559, 15.434], [-4.812, -2.16, 15.467], [-1.944, -4.425, 16.064], [-0.32, -9.774, 16.043], [2.806, -10.471, 16.272], [1.126, -5.069, 16.237], [-5.268, -0.723, 18.1], [-3.783, -6.099, 18.062], [-0.683, -6.774, 18.261], [-2.198, -1.381, 18.276], [0.73, -3.645, 18.954], [2.306, -9.012, 18.942], [-0.846, -9.701, 19.097], [-2.397, -4.346, 19.1], [0.472, -10.657, 20.914], [-1.044, -5.354, 20.92], [-4.211, -6.004, 21.18], [-5.739, -0.673, 21.201]]}}], "notes_on_the_results": {"notes": ["the search could add or remove atoms at the chemical potentials given, as if from a reservoir, and the interface energy includes what that gained; had the two crystals been their only source, with pure elements left over, the same cells would give 1.82 J/m², or less if those elements reacted in turn"]}, "run_times": ["structure search with the learned potential PET-MAD, 2 runs (183 to 204 atoms): 782 to 879 s each on 16 vCPUs (AMD EPYC).", "r²SCAN relaxation in our DFT code, 2 runs (183 to 204 atoms): 123 to 164 s each on 16 vCPUs (Intel Xeon).", "r²SCAN single point in our DFT code (204 atoms): 639 s on 16 vCPUs (Intel Xeon).", "r²SCAN single point in our DFT code (183 atoms): 150 s on 16 vCPUs (Intel Xeon)."]}